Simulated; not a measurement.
{"formula": "MnNpCl5", "space_group": "C2/c", "property": "magnetic ground state among collinear orders", "method": {"name": "r²SCAN+U (U = 1.7 eV on Mn and 1 eV on Np)", "program": "dft", "known_error": "On oxides and halides with a U in our tests, it told rightly whether a magnet has a net moment or is an antiferromagnet in 158 of 184, missed measured ordered moments by 0.3 μB on average, and gave an order to 10 of 11 that really have none."}, "notes": ["The moments are spins alone, and a site's is that within a sphere whose radius is about 0.4 of its atom's shortest bond.", "A label such as Cl2 counts that element's sites, in the structure's order.", "The values with spin–orbit coupling rest on a further run, with no atom moved and the spins started along c. All the others leave it out. A small change in an actinide's spin doesn't show that the coupling matters little.", "The moments on neptunium are the spins alone, without the orbital moment, which opposes the spin and is usually as large or larger. The real moments on neptunium, and their order, may be quite different, or they may vanish.", "In our tests on five chlorides and bromides, the gap in r²SCAN with a U was up to 1.5 eV too narrow.", "With spin–orbit coupling a gap in r²SCAN+U is usually too narrow, so it needn't be nearer the real one than the gap without."], "caution": "Some of these results are doubtful; see the notes after them.", "values": {"magnetic_order": "antiferromagnetic", "kind_of_order_is_decided_in_this_method": false, "net_moment_μB_per_formula_unit": 0.0, "site_moments_μB": {"Mn": [4.36, -4.36], "Np": [3.71, -3.71], "Cl2": [0.04, -0.04]}, "with_spin_orbit": {"sizes_of_spin_moments_μB": {"Mn": 4.35, "Np": 3.58}}, "without_it_on_the_same_k_points": {"sizes_of_spin_moments_μB": {"Mn": 4.36, "Np": 3.71}}, "list_of_orders": [{"order": "spins opposed in half of the Mn–Np pairs at 4.67 Å, half at 4.70 Å, none of the Np–Np pairs at 5.33 Å and all of the Mn–Mn pairs at 5.93 Å", "energy_meV_per_magnetic_atom": -0.6}, {"order": "the ground state's order (spins opposed in all of the Mn–Np pairs at 4.67 Å, none at 4.70 Å, none of the Np–Np pairs at 5.33 Å and all of the Mn–Mn pairs at 5.93 Å)", "energy_meV_per_magnetic_atom": -0.4}, {"order": "parallel spins", "energy_meV_per_magnetic_atom": 0}, {"order": "spins opposed in half of the Mn–Np pairs at 4.67 Å, half at 4.70 Å, all of the Np–Np pairs at 5.33 Å and none of the Mn–Mn pairs at 5.93 Å", "energy_meV_per_magnetic_atom": 0.6}, {"order": "Mn opposed to Np (spins opposed in all of the Mn–Np pairs at 4.67 Å, all at 4.70 Å, none of the Np–Np pairs at 5.33 Å and none of the Mn–Mn pairs at 5.93 Å)", "energy_meV_per_magnetic_atom": 0.8}]}, "structure": {"cell": {"a": 10.858, "b": 9.605, "c": 10.312, "beta": 119.55}, "sites": [["Mn", "4e", 0, 0.1527, 0.25], ["Np", "4c", 0.25, 0.25, 0], ["Cl", "4e", 0, 0.6772, 0.25], ["Cl", "8f", 0.1201, 0.3042, 0.1665], ["Cl", "8f", 0.1605, 0.0235, 0.4638]], "relaxed_in": "r²SCAN+U (U = 1.7 eV on Mn and 1 eV on Np)", "starting_structure": "a calculated one from the Alexandria database"}, "ground_state": {"method": "r²SCAN+U", "program": "dft", "energy_above_hull_meV_per_atom": 112}, "notes_on_the_results": {"notes": ["By their coarse meshes of k-points, the list's energies can be several meV off.", "The magnetic order is undecided, since the lowest states are too close to rank with confidence. One of them has a net moment of 4.0 μB per formula unit, and the values are for another. Spins are opposed in all of the Mn–Np pairs at 4.67 Å and in none at 4.70 Å. The spins form alternating (1 0 −1) layers, 4.6 Å apart. The pairs that Cl bridges at over 140° are Np–Cl–Np at 5.33 Å (151°), all parallel.", "This is the lowest state found from ten collinear starts. The list's distances and energies, per Mn or Np atom, are from rougher runs with fewer k-points, on the structure relaxed from parallel spins. With the full k-points, and relaxed only where that promised a gain, this state lies 0.4 meV per Mn or Np atom below parallel spins. Relaxing this order promised next to no gain, so its structure is the one to which the parallel start relaxed. The order that is lowest in the list ends 0.4 meV per Mn or Np atom above this one. In the rougher runs, an opposed order at +0.6 meV per Mn or Np atom has a gap in r²SCAN+U that is 0.20 eV wider than parallel spins'. The list leaves out further states, from +0.7 up.", "The electrons with a U may settle in several states, and this is the lowest that a search found in this cell."]}}